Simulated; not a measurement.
{"formula": "EuUI6", "space_group": "C2/c", "property": "a calculation that gave no result", "of": {"calculation": "relaxation and ground state"}, "method": {"name": "r²SCAN+rVV10", "program": "dft"}, "structure": {"left_out_as_possibly_compressed": true, "relaxed_in": null, "starting_structure": "a calculated one from the Open Quantum Materials Database"}, "notes_on_the_results": {"notes": ["It was stopped before it finished."]}, "run_times": {"relaxation_and_ground_state": ["r²SCAN+rVV10 single point, 24 runs (spin-polarised): from 91 s (16 atoms, 45 k-points, light settings) to 81 min (32 atoms, 25 k-points, light settings) on 16 vCPUs (AMD EPYC), summing to 3.8 h.", "r²SCAN+rVV10 single point, 2 runs (32 atoms, 36 k-points, spin-polarised, light settings): 3.9 to 38 min each on 32 vCPUs (AMD EPYC).", "r²SCAN+rVV10 relaxation, with its SCF unconverged, 6 runs (spin-polarised): from 5.7 min (16 atoms, 30 k-points) to 1.9 h (32 atoms, 72 k-points) on 16 vCPUs (AMD EPYC), summing to 3.4 h.", "r²SCAN+rVV10 relaxation (16 atoms, 30 k-points, spin-polarised, 13 steps): 62 min on 16 vCPUs (AMD EPYC).", "r²SCAN+rVV10 relaxation, 3 runs (16 atoms, spin-polarised): from 24 min (135 k-points, 2 steps) to 57 min (60 k-points, 11 steps) on 32 vCPUs (AMD EPYC), summing to 1.8 h.", "r²SCAN+rVV10 single point, with its SCF unconverged, 3 runs (spin-polarised, light settings): from 4.8 min (16 atoms, 50 k-points) to 10 min (32 atoms, 36 k-points) on 16 vCPUs (AMD EPYC), summing to 22 min.", "r²SCAN+rVV10 relaxation, out of memory (32 atoms, 72 k-points, spin-polarised): 7 s on 32 vCPUs (AMD EPYC).", "Together these used 219 vCPU-hours."]}}